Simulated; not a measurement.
{"reaction": "[MoO(O₂)₂(H₂O)₂] + H₂O₂ ⇌ [MoO(H₂O₂)(O₂)₂(H₂O)] + H₂O", "what": "Exchange of hydroxide, oxide or water for H₂O₂, to give Mo(VI) with 3 × peroxide, at a net charge of 0", "ligand": {"name": "peroxide", "as_a_neutral_molecule": "H₂O₂", "SMILES_without_its_movable_protons,_and_with_its_donors_numbered": "[O-:1][O-:2]"}, "about": "An equilibrium in water at 25 °C and infinite dilution, of the sort that decides what wet etches, cleans and polishes dissolve and keep in solution. A complex here has one central atom, and is given in its lowest form found, with whatever number of bound waters that has. Ions and ligands are crossed to fill series, so many of these species would really precipitate, polymerise or react further, or form too slowly to be seen, and none of that is considered.", "series": ["Exchange of hydroxide, oxide or water for H₂O₂, to give M(VI) with 3 × peroxide, at a net charge of 0", "Exchange of hydroxide, oxide or water for L, with a charge of 0, to give Mo(VI) with 3 × L, at a net charge of 0", "Exchange of hydroxide, oxide or water for H₂O₂, to give Mo(VI) with n × peroxide, at a net charge of 0", "Exchange of hydroxide, oxide or water for H₂O₂, to give Mo(VI) with 3 × peroxide, at a net charge of q"], "method": {"solvent": "There are two models of the water, both inside a continuum. The fuller one gives each solute 12 explicit outer waters, beyond any that are bound to its centre. The other has no outer waters. The continuum has no hydrogen bonds, and hydrates small or highly charged ions too weakly, so without outer waters a reaction that neutralises charge is often too favourable by many powers of ten.", "structures": "The learned potential OrbMol-v2, with a cheap continuum and corrections from DFT, searched the number of bound waters, the donors, the protons' places, the shape and the conformation. The lowest forms were then relaxed in B3LYP-D4 by PySCF, in C-PCM water with SMD's radii, with def2-SVP on H to F, def2-TZVP on heavier atoms (less the main groups' f functions), and diffuse functions on N, chalcogens and halogens. They were ranked by their free energy in ωB97M-V, the main method, less 8 kJ/mol for each bound water, which is our estimate of its gain from outer waters. The lowest was given outer waters, as were any close second and any likely form with one or two more bound waters, which may last only among outer ones. The lowest of those was then taken, by that method and the potential's vibrations, or by DFT's own where those were in doubt. It's used in every method. The model with no outer waters uses the form from which that cluster was begun, which needn't be its own lowest. Except under its clusters, a species is described below as it is with no outer waters.", "outer_waters": "The learned potential searched about 250 arrangements of the outer waters on that form, and B3LYP-D4 relaxed the whole of the likeliest cluster in which the solute keeps its protons and ligands. Its vibrations are from one-sided differences of DFT's forces, less the potential's estimate of their anharmonic error. A solute X has the chemical potential of X(H₂O)₁₂, less that of (H₂O)₁₂ at a twelfth of the liquid's concentration. One minimum so stands for the liquid's many arrangements. Bound waters may come off as it relaxes, which leaves more than 12 outer ones, and those further ones are subtracted at water's own chemical potential. The solute's conformation isn't searched again among the waters, so it may keep an inner hydrogen bond that they would really open. A free ligand, or an ion with only water's ligands, usually has the mean of two or three independent searches. Any CCSD(T) value with outer waters is ωB97M-V's, plus what CCSD(T) changes in the reaction without them, in which each proton is for this counted as H₃O⁺ less H₂O. There is none if a species has another form among the waters.", "free_energies": "All methods share the terms for nuclear motion: a rigid rotor with B3LYP-D4's unscaled harmonic vibrations, from differences of its forces, with Grimme's free-rotor entropy for modes under about 100 cm⁻¹. Small imaginary wavenumbers, which waters' nearly free turns often give, count as real. The terms include the spin's multiplicity and the symmetry number, which for a complex and its clusters is that of its donors on the nearest ideal polyhedron, halved if it's chiral and its ligand isn't. A linear complex has the whole molecule's, if that is larger. Other forms, conformers and orbital degeneracy aren't counted. Solutes are at 1 mol/L, and water is the pure liquid.", "stand_ins": "So it searched again, with a closed-shell element standing in for the centre, for the outer waters of [MoO(O₂)₂(H₂O)₂], and for the outer waters of [MoO(H₂O₂)(O₂)₂(H₂O)]. DFT relaxed both results with the real element, and the second was taken if it was clearly lower or a new form.", "energies": "Final energies are single points by PySCF, in the def2-TZVPD basis with density fitting, in SMD's continuum of water at 25 °C, with SMD18's radii for Br and I and at least 2 Å for each metal. Elements past Kr have def2's scalar-relativistic core potentials, and there is no other relativity, no spin–orbit coupling and no counterpoise correction. The second continuum is C-PCM, with 1.2 times the van der Waals radii (1.32 Å for H, and at least 2.4 Å for metals) and no surface tensions. The values in a vacuum are on the same structures. There most ions with two or more negative charges don't bind their last electrons, which only the basis holds in. CCSD(T) is a composite estimate of its basis limit in a vacuum, with ωB97M-V's solvation energy added: Hartree–Fock in quadruple zeta, MP2's correlation extrapolated from triple and quadruple zeta (both by PySCF), and Psi4's DLPNO-CCSD(T) less its local MP2 in triple zeta, with its normal cut-offs, but for a tight one on pairs and looser ones on triples. The bases are jun-cc-pV(n+d)Z for H, B to F and Al to Cl, cc-pwCVnZ for the d block, and aug-cc-pwCVnZ less its highest diffuse shell for the heavier p block, with core potentials from Cu on. The d block's outer cores and the heavier p block's d shells are correlated, and other cores are frozen. On 14 small reactions of ours, the local approximation was 0.014 eV (0.6% of their mean size) from canonical CCSD(T) on average, and at most 0.04 eV (3%), and bound every complex a little too weakly. The local approximation can err more for a metal's oxo ions than for other species. On seven such reactions it was within 0.04 eV of canonical CCSD(T) for four, and off by 1.0, 2.2 and 2.3 powers of ten for the rest, the last being for HMnO₄'s pKa with no outer waters, which it puts at −2.0 against the canonical −4.3 (about 50% off). ", "water": "With outer waters, a water molecule's chemical potential is the step from (H₂O)₁₂ to (H₂O)₁₃, by the means of about 16 searches of each. Without them, it's that of one molecule in the continuum, at 55.34 mol/L.", "properties": "Charges, spins and Wiberg's bond orders are of ωB97M-V's orbitals in SMD, in intrinsic atomic orbitals that are built on the free atoms' Hartree–Fock orbitals. The frontier levels are that calculation's too, where the lowest empty one is often a diffuse state, and the dipole is about the centre of mass.", "tests": "Of 464 species that were searched again with twice the starts, 13 came out over 14 kJ/mol lower with outer waters, which is 2.5 powers of ten in a constant, and 13 as much higher. The largest fall was 25 kJ/mol. Of 925 searches of outer waters on ions that had several, 1 ended over 25 kJ/mol above their middle one, or the lower of two. Such a stray is left out, but wouldn't be noticed in a complex with a ligand, which nearly always has only one. In 189 reactions with no outer waters, ωB97M-V/def2-QZVPPD was 2.9 kJ/mol from the main method on average (4.2% of their free energies' mean size). In 189 reactions with no outer waters, ωB97M-V by Psi4 was 0.9 kJ/mol from the main method on average (1.3% of their free energies' mean size).", "runs": "The runs below include those on rival forms, whose warnings needn't apply to the forms that are used."}, "results": [{"model": "with 12 outer waters", "equation": "[MoO(O₂)₂(H₂O)₂] + H₂O₂ ⇌ [MoO(H₂O₂)(O₂)₂(H₂O)] + H₂O", "known_error": "We found too few measured constants of this sort to check it. As a rough guide, this is the check of our binding constants. Against 553 binding constants that were measured, or follow from measured constants, ωB97M-V's values with 12 outer waters were 2.5 powers of ten off on average (50% of their mean size), with a mean error of +1.8.", "scatter": "Independent searches of one solute's outer waters scatter by about 6 kJ/mol, which here is a standard deviation of about 1.5 in the value.", "log₁₀ K of exchange": {"ωB97M-V": -2.7, "PBE0-D3(BJ)": -1.9, "r²SCAN-D4": -2.5, "CCSD(T)": -3.1}, "agreement": "The 4 methods agree in sign, and span 1.2, or 44% of ωB97M-V's value. They share the structures and the model of the water, whose errors aren't in that spread."}, {"model": "with no outer waters", "equation": "[MoO(O₂)₂(H₂O)₂] + H₂O₂ ⇌ [MoO(H₂O₂)(O₂)₂(H₂O)] + H₂O", "known_error": "We found too few measured constants of this sort to check it. As a rough guide, this is the check of our binding constants. Against 553 binding constants that were measured, or follow from measured constants, ωB97M-V's values with no outer waters were 9.3 powers of ten off on average (185% of their mean size), with a mean error of +9.3.", "log₁₀ K of exchange": {"ωB97M-V": -3.1, "PBE0-D3(BJ)": -2.5, "r²SCAN-D4": -2.8, "LC-ωPBE-D3(BJ)": -3.0, "CCSD(T)": -3.5}, "agreement": "The 5 methods agree in sign, and span 1.0, or 32% of ωB97M-V's value. They share the structures and the model of the water, whose errors aren't in that spread.", "in_another_continuum": {"ωB97M-V in C-PCM": -3.5}}], "free_energy's_parts_kJ_per_mol": {"ωB97M-V energy in a vacuum": -33.4, "ωB97M-V SMD solvation": 32.5, "B3LYP-D4 nuclear motion, with spin and symmetry": 18.7, "total with no outer waters": 17.8, "ωB97M-V change to the model with outer waters": -2.4, "total with 12 outer waters": 15.4}, "species": [{"species": "[MoO(O₂)₂(H₂O)₂]", "spin": "singlet", "coordination_number": 7, "shape": "distorted pentagonal bipyramidal", "opposite_each_other": ["H₂O and O", "O of O₂ and O of O₂"], "bonds_to_the_centre": [{"donor": "O of O₂", "B3LYP-D4_lengths_Å": [1.927, 1.928, 1.947, 1.949], "ωB97M-V_bond_orders": [0.75, 0.75, 0.71, 0.71]}, {"donor": "O", "B3LYP-D4_lengths_Å": [1.677], "ωB97M-V_bond_orders": [1.89]}, {"donor": "H₂O", "B3LYP-D4_lengths_Å": [2.167, 2.385], "ωB97M-V_bond_orders": [0.29, 0.17]}], "ωB97M-V_charges_e": {"Mo": 1.83, "O₂, on average": -0.83, "H₂O, on average": 0.17, "O": -0.51}, "most_positive_proton": {"on": "O", "ωB97M-V_charge_e": 0.458, "B3LYP-D4_bond_length_Å": 0.974}, "ωB97M-V_levels_eV": {"highest filled": -9.797, "lowest empty": -0.162}, "ωB97M-V_dipole_D": 12.69, "ωB97M-V_SMD_solvation_energy_kJ_per_mol": -163.7, "CCSD_T1_diagnostic": 0.0239, "B3LYP-D4_zero_point_energy_kJ_per_mol": 170.2, "symmetry_number": 1, "searched": {"relaxations by the learned potential": 528, "constitutions ranked by DFT": 64, "forms that DFT began to relax": 14}, "other_forms": [{"form": "[MoO(O₂)₂(H₂O)]", "spin": "singlet", "shape": "pentagonal pyramidal", "donors": {"O of O₂": 4, "O": 1, "H₂O": 1}, "free_energy_above_it_with_no_outer_waters_kJ_per_mol": {"ωB97M-V": 4.9, "PBE0-D3(BJ)": -2.2, "r²SCAN-D4": 8.5, "LC-ωPBE-D3(BJ)": -1.2}}], "its_clusters_with_outer_waters": [{"hydrogen_bonds_given_to_the_outer_waters": 4, "hydrogen_bonds_taken_from_them": 3, "ωB97M-V_charge_on_them_e": 0.24, "B3LYP-D4_bonds_to_the_centre_Å": {"O of O₂": [1.93, 1.935, 1.951, 1.984], "O": [1.68], "H₂O": [2.123, 2.288]}, "ωB97M-V_chemical_potential_less_that_with_no_outer_waters_kJ_per_mol": -6.1}]}, {"species": "H₂O₂", "spin": "singlet", "the_ligands'_movable_protons_are_on": {"O": 2}, "most_positive_proton": {"on": "O", "ωB97M-V_charge_e": 0.427, "B3LYP-D4_bond_length_Å": 0.975}, "ωB97M-V_most_negative_donor's_charge_e": -0.43, "ωB97M-V_levels_eV": {"highest filled": -11.226, "lowest empty": 1.436}, "ωB97M-V_dipole_D": 2.77, "ωB97M-V_SMD_solvation_energy_kJ_per_mol": -37.8, "CCSD_T1_diagnostic": 0.012, "B3LYP-D4_zero_point_energy_kJ_per_mol": 68.7, "symmetry_number": 2, "searched": {"relaxations by the learned potential": 88, "constitutions ranked by DFT": 1, "forms that DFT began to relax": 1}, "its_clusters_with_outer_waters": [{"hydrogen_bonds_given_to_the_outer_waters": 2, "hydrogen_bonds_taken_from_them": 3, "ωB97M-V_charge_on_them_e": 0.06, "ωB97M-V_chemical_potential_less_that_with_no_outer_waters_kJ_per_mol": 17.4}, {"hydrogen_bonds_given_to_the_outer_waters": 2, "hydrogen_bonds_taken_from_them": 3, "ωB97M-V_charge_on_them_e": 0.05, "ωB97M-V_chemical_potential_less_that_with_no_outer_waters_kJ_per_mol": 14.0}, {"hydrogen_bonds_given_to_the_outer_waters": 2, "hydrogen_bonds_taken_from_them": 3, "ωB97M-V_charge_on_them_e": 0.04, "ωB97M-V_chemical_potential_less_that_with_no_outer_waters_kJ_per_mol": 11.1}]}, {"species": "[MoO(H₂O₂)(O₂)₂(H₂O)]", "spin": "singlet", "coordination_number": 7, "shape": "irregular, and nearest to pentagonal bipyramidal", "opposite_each_other": ["O and OH of H₂O₂"], "bonds_to_the_centre": [{"donor": "O of O₂", "B3LYP-D4_lengths_Å": [1.93, 1.93, 1.938, 1.94], "ωB97M-V_bond_orders": [0.74, 0.74, 0.73, 0.73]}, {"donor": "OH of H₂O₂", "B3LYP-D4_lengths_Å": [2.608], "ωB97M-V_bond_orders": [0.1]}, {"donor": "O", "B3LYP-D4_lengths_Å": [1.673], "ωB97M-V_bond_orders": [1.89]}, {"donor": "H₂O", "B3LYP-D4_lengths_Å": [2.136], "ωB97M-V_bond_orders": [0.34]}], "ωB97M-V_charges_e": {"Mo": 1.83, "H₂O₂": 0.13, "O₂, on average": -0.82, "H₂O": 0.19, "O": -0.51}, "the_ligands'_movable_protons_are_on": {"O": 1, "O, bound to the centre": 1}, "most_positive_proton": {"on": "O", "ωB97M-V_charge_e": 0.455, "B3LYP-D4_bond_length_Å": 0.975}, "ωB97M-V_levels_eV": {"highest filled": -9.868, "lowest empty": -0.041}, "ωB97M-V_dipole_D": 10.68, "ωB97M-V_SMD_solvation_energy_kJ_per_mol": -138.2, "CCSD_T1_diagnostic": 0.0229, "B3LYP-D4_zero_point_energy_kJ_per_mol": 184.2, "symmetry_number": 1, "searched": {"relaxations by the learned potential": 660, "constitutions ranked by DFT": 78, "forms that DFT began to relax": 14}, "B3LYP-D4_harmonic_wavenumbers_cm⁻¹": "58 112 136 149 194 200 235 238 241 274 298 301 305 402 437 486 544 557 594 660 731 927 945 958 967 1008 1328 1434 1624 3321 3695 3708 3734", "B3LYP-D4_atoms_Å": "Mo 0.000 0.000 0.000; O 2.840 -1.526 -1.050; O 1.718 -1.945 -0.257; O -0.456 -0.933 -1.638; O -1.144 -1.475 -0.490; O 0.056 -0.660 1.812; O 1.186 0.196 1.521; O 1.570 0.809 -1.201; O -0.982 1.355 0.036; H 2.837 -2.180 -1.775; H 2.136 -2.164 0.597; H 2.252 0.107 -1.380; H 2.040 1.573 -0.818", "its_clusters_with_outer_waters": [{"hydrogen_bonds_given_to_the_outer_waters": 3, "hydrogen_bonds_taken_from_them": 5, "ωB97M-V_charge_on_them_e": 0.22, "B3LYP-D4_bonds_to_the_centre_Å": {"O of O₂": [1.925, 1.942, 1.942, 1.947], "OH of H₂O₂": [2.485], "O": [1.681], "H₂O": [2.099]}, "ωB97M-V_chemical_potential_less_that_with_no_outer_waters_kJ_per_mol": -3.5}], "the_first_cluster's_B3LYP-D4_atoms_Å": "Mo 0.000 0.000 0.000; O 2.272 -2.347 0.322; O 1.088 -1.974 1.047; O -0.208 -1.419 -1.318; O -1.332 -1.350 -0.413; O -0.716 0.162 1.780; O 0.620 0.714 1.696; O 1.994 0.026 -0.654; O -0.534 1.369 -0.817; H 1.971 -3.169 -0.194; H 1.453 -1.798 1.997; H 2.366 -0.887 -0.476; H 2.610 0.706 -0.169; O 1.976 -1.511 3.394; H 2.495 -0.671 3.329; H 2.631 -2.194 3.676; O 2.409 -1.686 -4.678; H 3.311 -2.039 -4.647; H 2.463 -0.814 -4.221; O 3.994 -3.304 3.999; H 4.396 -3.109 3.117; H 3.734 -4.237 3.960; O 3.408 0.828 3.185; H 3.448 1.170 2.264; H 4.332 0.720 3.454; O 1.044 3.068 -2.559; H 1.580 2.334 -2.933; H 0.329 2.605 -2.086; O -1.201 -4.222 0.178; H -1.312 -3.256 0.118; H -0.311 -4.375 -0.201; O 3.469 1.719 0.527; H 4.374 1.698 0.180; H 3.090 2.608 0.256; O 1.395 -4.392 -1.018; H 1.199 -4.071 -1.942; H 1.957 -5.177 -1.106; O 2.307 3.957 -0.293; H 2.901 4.692 -0.506; H 1.888 3.695 -1.154; O 4.817 -2.436 1.538; H 3.933 -2.402 1.114; H 5.342 -3.027 0.976; O 2.508 0.750 -3.315; H 3.440 1.019 -3.339; H 2.362 0.436 -2.396; O 0.600 -3.267 -3.325; H 0.104 -2.612 -2.799; H 1.275 -2.727 -3.807"}], "run_times": ["a search by a learned potential (OrbMol-v2, with a cheap continuum), with single points by B3LYP-D4 in C-PCM water in PySCF, 3 runs (3 to 18 atoms): 18 to 161 s each on 8 vCPUs (AMD EPYC, Intel Xeon).", "relaxation of the likeliest forms by B3LYP-D4 in C-PCM water, in PySCF, 6 runs (13 to 16 atoms): 59 to 619 s each on 8 vCPUs (AMD EPYC, Intel Xeon).", "a search by a learned potential (OrbMol-v2, with a cheap continuum), with single points and forces by B3LYP-D4 in C-PCM water in PySCF, 2 runs (18 atoms): 350 to 440 s each on 8 vCPUs (Intel Xeon).", "relaxation of the likeliest forms by B3LYP-D4 in C-PCM water, in PySCF, 2 runs (3 to 4 atoms): 17 to 22 s each on 4 vCPUs (AMD EPYC).", "vibrations by B3LYP-D4 in C-PCM water, in PySCF, 3 runs (3 to 9 atoms): 5 to 242 s each on 4 vCPUs (AMD EPYC).", "def2-TZVPD single points in PySCF, in four functionals in SMD water, and in ωB97M-V also in C-PCM and a vacuum, 19 runs (3 to 16 atoms): 11 to 680 s each on 4 vCPUs (AMD EPYC, Intel Xeon).", "vibrations by B3LYP-D4 in C-PCM water, in PySCF, 2 runs (12 to 13 atoms): 132 to 266 s each on 16 vCPUs (AMD EPYC).", "a search of outer waters by a learned potential (OrbMol-v2, with a cheap continuum), 5 runs (40 to 49 atoms): 629 to 1,201 s each on 32 vCPUs (AMD EPYC).", "relaxation with outer waters by B3LYP-D4 in C-PCM water, in PySCF, 7 runs (40 to 49 atoms): 251 to 1,030 s each on 16 vCPUs (AMD EPYC).", "a search of outer waters by a learned potential (OrbMol-v2, with a cheap continuum), with a closed-shell stand-in for the centre, 2 runs (48 to 49 atoms): 1,126 to 1,454 s each on 32 vCPUs (AMD EPYC).", "vibrations with outer waters by B3LYP-D4 in C-PCM water, in PySCF, 7 runs (40 to 49 atoms): 796 to 2,222 s each on 32 vCPUs (AMD EPYC, Intel Xeon).", "def2-TZVPD single points in PySCF, in three functionals in SMD water, 2 runs (48 to 49 atoms): 1,421 to 1,720 s each on 16 vCPUs (AMD EPYC).", "def2-TZVPD single points in PySCF, in three functionals in SMD water, 3 runs (40 atoms): 822 to 1,223 s each on 8 vCPUs (AMD EPYC).", "a search by a learned potential (OrbMol-v2, with a cheap continuum), with single points by B3LYP-D4 in C-PCM water in PySCF (19 atoms): 210 s on 16 vCPUs (AMD EPYC).", "a search by a learned potential (OrbMol-v2, with a cheap continuum), with single points and forces by B3LYP-D4 in C-PCM water in PySCF, 2 runs (19 atoms): 339 to 413 s each on 16 vCPUs (AMD EPYC)."]}